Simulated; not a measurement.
{"formula": "KCa2Fe4As4F2", "space_group": "I4/mmm", "property": "vacancy", "of": {"defect": "K vacancy", "charge": 0}, "method": {"name": "r²SCAN supercell, relaxed in a fixed cell", "program": "dft", "known_error": "In 25 pure metals the vacancy's energy was 0.3 eV from the measured one on average and up to 1.1 eV off; no alloy or metallic compound was checked, and of magnetic compounds only two oxides, whose O vacancies were 0.3 and 0.9 eV too high."}, "notes": ["The remaining notes are on the crystal's structure and ground state.", "In square sheets of Fe in tetrahedra, r²SCAN gives moments that are too large, and often a gap. Real crystals with such sheets are mostly metals, with smaller moments or, as in FeSe and LiFeAs, no magnetic order.", "r²SCAN can give a metal moments that are too large, or that the real one lacks, and can choose the wrong order."], "caution": "The crystal's structure or ground state is in some doubt; see the notes after the results.", "structure": {"cell": {"a": 3.905, "c": 31.34}, "sites": [["K", "2a", 0, 0, 0], ["Ca", "4e", 0, 0, 0.2912], ["Fe", "8g", 0, 0.5, 0.1119], ["As", "4e", 0, 0, 0.1591], ["As", "4e", 0, 0, 0.4336], ["F", "4d", 0, 0.5, 0.25]], "relaxed_in": "r²SCAN", "starting_structure": "a calculated one from the Open Quantum Materials Database"}, "values": {"formation_energy_with_its_atom_put_in_its_element_eV": null, "element_as": null, "change_of_net_moment_muB": null}, "ground_state": {"method": "r²SCAN", "program": "dft", "energy_above_hull_meV_per_atom": 18, "magnetic_order": "antiferromagnetic"}, "notes_on_the_results": {"notes": ["Its energy isn't settled. The crystal itself has a lower form, into which the defect lets it relax. With the atom put back, the supercell of 104 atoms relaxes to 2 meV per atom under the crystal, or 0.24 eV in all. There Fe has moved furthest, by 0.10 Å, and to within 0.1 Å the space group is C2/m. In a metal, so small a gain may come from the sampling of k-points. In a supercell of 104 atoms that repeats every 11.2 Å, the calculation gave 2.05 eV for the vacancy, against bcc K (space group Im-3m). The vacancy is set against the supercell relaxed without it, which lies 0.24 eV under the undistorted crystal. The cell's net moment changed by 6.69 μB. A lone vacancy's energy in this crystal may be very different, so nothing here counts as a value. A learned potential (PET-OMat) gave DFT its first guess.", "The remaining notes are on the crystal's structure and ground state.", "In its magnetic order, a distortion strains the crystal by up to 1.5%, which is averaged out in the structure that is given."]}, "run_times": {"this_property": ["The learned potential PET-OMat, relaxations of a supercell with a vacancy (103 atoms, 1 defect position): 49 s on 16 vCPUs (Intel Xeon).", "r²SCAN relaxation in a fixed cell, 2 runs (15 k-points, spin-polarised): 3.3 min (104 atoms, 6 steps) and 13 min (103 atoms, 10 steps) on 16 vCPUs (AMD EPYC).", "r²SCAN single point, 5 runs (spin-polarised): from 22 s (26 atoms, 60 k-points) to 13 min (104 atoms, 75 k-points) on 16 vCPUs (AMD EPYC), summing to 31 min.", "Together these used 13 vCPU-hours.", "Its runs, timed or not, include those on the perfect crystal, but not any shared ones behind its element's energy."]}}